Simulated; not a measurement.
{"formula": "Ho2Co2Al", "space_group": "Immm", "property": "Bader charges", "method": {"name": "r²SCAN, with Bader's analysis of the density", "program": "our DFT code", "known_error": "In our tests on ten compounds of lanthanides with 4f in the core, our DFT code's charge on the lanthanide was 0.03 to 0.08 e higher than VASP's, and no other element's differed by more."}, "notes": ["A Bader charge is not an oxidation state: in a salt it's usually smaller, and in an alloy it also counts how the atoms share the space.", "Our own script averages the atoms' charges, and gives any maximum of the density on a bond between two like atoms of a non-metal or metalloid to those atoms.", "Electrons between the atoms, as in an electride, count as an atom's unless the density has a maximum there.", "The remaining notes are on the crystal's structure and ground state.", "Ho is calculated as trivalent, with its 4f electrons held in the core, so their moment and levels are left out. Its PAW file is pslibrary's, regenerated with an added f projector that was set by agreement with VASP.", "r²SCAN puts the magnetic metals Cr, Fe and Co too low in energy beside many of their compounds, so one that has been made can seem unstable, most of all where that element is among its competing phases.", "r²SCAN can give a metal moments that are too large, or that the real one lacks, and can choose the wrong order."], "caution": "The crystal's structure or ground state is in some doubt; see the notes after the results.", "values": {"mean_charges_e": {"Ho": 1.35, "Co": -1.53, "Al": 0.35}, "mean_basin_volumes_Å3": {"Ho": 16.9, "Co": 20.8, "Al": 15.8}}, "structure": {"cell": {"a": 4.099, "b": 5.309, "c": 8.389}, "sites": [["Ho", "4i", 0, 0, 0.2947], ["Co", "4g", 0, 0.2864, 0], ["Al", "2b", 0, 0.5, 0.5]], "relaxed_in": "r²SCAN", "starting_structure": "a calculated one from the Open Quantum Materials Database"}, "ground_state": {"method": "r²SCAN", "program": "our DFT code", "energy_above_hull_meV_per_atom": 4, "magnetic_order_without_4f_moments": "antiferromagnetic"}, "notes_on_the_results": {"notes": ["The remaining notes are on the crystal's structure and ground state.", "In its magnetic order, a distortion strains the crystal by up to 0.2% and shifts atoms by up to 0.01 Å, which is averaged out in the structure that is given."]}, "run_times": {"this_property": ["Our DFT code, r²SCAN single point with Bader charges (10 atoms, 576 k-points, spin-polarised): 35 s on 16 vCPUs (AMD EPYC)."]}}